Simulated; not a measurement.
{"formula": "Ti3GeO8", "space_group": "C222", "property": "point defect", "of": {"defect": "Sb on Ge's site"}, "method": {"name": "HSE06 supercell at one k-point, with the atoms held where r²SCAN left them after a search in PBEsol, and corrected for its size", "program": "VASP 6.6.1, with our DFT code for the band gap and the permittivities, and pydefect 0.10.1 for the correction", "known_error": "Twenty donors' levels were 0.13 eV from measured ones on average, but the eight deeper than 0.1 eV were 0.3 off and the worst 1.2."}, "notes": ["Charges from +1 to −1 were calculated, in a supercell of 72 atoms whose images lie 9.6 Å apart. There, at one mean-value k-point, away from Γ, VASP relaxed ten defect structures with PBEsol, and then, with r²SCAN, the best at each charge that the defect held. A relaxation stops, often at its first step in the second functional, once it is predicted to gain under 4 meV more in the first or 8 meV in the second, and that gain is counted. One that runs out of steps may have up to 50 meV left. The size correction (after Kumagai and Oba) uses a static permittivity of 21 to 34 by axis.", "Only the nearest neighbours are listed, so longer bonds may be left out.", "A shallow level's depth isn't the hybrid's own, since the model takes its mass and permittivity from the study in r²SCAN. In such a compound of Ti, HSE06's gap may be too wide as well as too narrow, and the levels' depths err with it.", "The remaining notes are on the crystal's structure and ground state.", "The gap in r²SCAN is typically 20 to 30% too narrow, by our tests."], "caution": "Some of these results are doubtful; see the notes after them.", "values": {"host_band_gap_eV": 3.96, "stable_charges": [1, 0], "further_charges_may_be_stable": true, "transition_levels": [{"charges": "+1/0", "above_valence_band_eV": 3.95, "below_conduction_band_eV": 0.02, "kind": "shallow donor"}]}, "structure": {"cell": {"a": 5.296, "b": 9.565, "c": 5.297}, "sites": [["Ti", "2a", 0, 0, 0], ["Ti", "4k", 0.25, 0.25, 0.7498], ["Ge", "2c", 0.5, 0, 0.5], ["O", "4g", 0, 0.2047, 0], ["O", "4h", 0, 0.301, 0.5], ["O", "8l", 0.2472, 0.4593, 0.7456]], "relaxed_in": "r²SCAN", "starting_structure": "a calculated one from the Alexandria database"}, "ground_state": {"method": "r²SCAN", "program": "our DFT code", "energy_above_hull_meV_per_atom": 30, "magnetic_order": "none"}, "notes_on_the_results": {"notes": ["VASP then ran HSE06 on two of the defect's structures and on the perfect cell, with the atoms held. Those are the states that were stable in r²SCAN or might become so, and the hybrid hasn't tested any other charge. The valence-band top is the perfect cell's highest level, moved by r²SCAN's step from its k-point to the true top, and the gap of 4.0 eV is HSE06's by our DFT code.", "The study in r²SCAN has these doubts. At a charge of −1, but for the move of the conduction-band bottom to HSE06's, electrons are bound hardly more deeply than in the perfect crystal, if at all, and may lie on the host. So that charge isn't counted. Whether a charge more negative than +1 is stable isn't known, since that turns on an energy that this method can't give. The hybrid ran only on its structures, so a level beside a charge of −1 isn't settled here either.", "As the Fermi level rises through the gap, the defect's charge goes from +1 to 0. (+1/0) is shallow: no deeper state of its electron was found, and a hydrogen-like model with a calculated band mass of 0.94 free-electron masses binds it by roughly 0.017 eV. No negative state was found to be stable in the gap (though the crossing (+1/−1) lies only 0.03 eV inside the conduction band).", "Counting from the valence-band top, the study from r²SCAN's energies, in the same gap, has (+1/−1) at 3.82 eV. Not all of that study's levels are settled.", "At a charge of +1, it has 6 O at 1.95 to 1.99 Å, where Ge had 6 O at 1.89 Å."]}, "run_times": {"this_property": ["Our DFT code, r²SCAN single point (12 atoms, 72 k-points): 13 s on 4 vCPUs (Intel Xeon Platinum 8259CL).", "Our DFT code, HSE06 single point with band energies (12 atoms, 90 k-points, bands at 4 k-points): 68 s on 16 vCPUs (AMD EPYC).", "Our DFT code, r²SCAN single point with band energies (12 atoms, 162 k-points, bands at 4 k-points): 10 s on 4 vCPUs (AMD EPYC 9R45).", "Our DFT code, r²SCAN DFPT Γ-point phonons, permittivity and Born charges with their ground state (12 atoms, 5×5×5 k-mesh, further k-points of its own for the field's response): 3.0 min on 4 vCPUs (Intel Xeon Platinum 8488C).", "pydefect, finite-size charge corrections, 15 runs: 2 to 3 s each on 4 vCPUs, summing to 38 s.", "Its runs, timed or not, include those on the perfect crystal, and the semilocal search for the defect's structures."]}}